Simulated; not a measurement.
{"formula": "Eu2O2(SO4)", "space_group": "C2/c", "property": "the elastic constants, and the bulk, shear and Young's moduli, in HSE06+D3", "method": {"name": "small strains in HSE06, starting from the crystal as relaxed in HSE06+D3", "program": "dft", "run_in": "HSE06+D3", "as_run": ["The DFT code strained the relaxed crystal in HSE06+D3. Its stresses aren't corrected for its coarse k-mesh, since r²SCAN may not hold this insulator's state."], "in_general": "The crystal is relaxed in HSE06, with D3 dispersion if its ground state is in HSE06+D3 or has layers, chains or molecules, and strained slightly along each independent direction, in its magnetic order. Each cell's atoms are relaxed on a coarse k-mesh, and r²SCAN's change of stress on a fine one corrects for that, except in magnetic, correlated or nearly gapless insulators. The moduli are Hill's means at 0 K. The DFT code relaxes the crystal and each strained cell's atoms, and gives the stresses. Our own scripts combine them and fit the constants."}, "notes": ["The DFT code strained the relaxed crystal in HSE06+D3. Its stresses aren't corrected for its coarse k-mesh, since r²SCAN may not hold this insulator's state."], "values": {"bulk_modulus_in_HSE06+D3_in_GPa": 130, "shear_modulus_in_HSE06+D3_in_GPa": 54, "Young's_modulus_in_HSE06+D3_in_GPa": 141}, "structure": {"cell": {"a": 13.693, "b": 4.147, "c": 8.033, "beta": 107.42}, "sites": [["Eu", "8f", 0.1692, 0.0081, 0.084], ["S", "4e", 0, 0.447, 0.25], ["O", "8f", 0.0007, 0.2368, 0.3987], ["O", "8f", 0.0924, 0.3546, 0.7958], ["O", "8f", 0.2459, 0.483, 0.623]], "relaxed_in": "HSE06+D3", "starting_structure": "a measured one from the Crystallography Open Database"}, "notes_on_the_results": {"notes": ["Elastic constants in GPa (atoms relaxed under strains of about 1%, x along a and y in the plane of a and b): C₁₁ = 186, C₁₂ = 108, C₁₃ = 90.9, C₂₂ = 210, C₂₃ = 87.8, C₃₃ = 205, C₄₄ = 82.1, C₅₅ = 49.8, C₆₆ = 42.5, C₁₅ = −9.8, C₂₅ = 10.2, C₃₅ = 4.1, C₄₆ = −5.0.", "A polycrystal, by Hill's mean: bulk modulus 130 GPa, shear modulus 53.6 GPa, Young's modulus 141 GPa, Poisson's ratio 0.32."]}, "run_times": {"this_calculation": ["HSE06+D3 relaxation in a fixed cell for the elastic constants, 9 runs (18 atoms, 60 k-points, spin-polarised): from 1.7 min (6 steps) to 9.1 min (7 steps) on 16 vCPUs, summing to 44 min."]}}